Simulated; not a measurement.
{"material": "amorphous SiO₂/largely crystalline HfO₂ with an oxide layer of 50% Ge and 50% Ho", "family": "dipole layers between amorphous silica and largely crystalline hafnia", "design": {"dopant": "Ho", "codopant": "Ge", "share": 50}, "added_cations_1e14_per_cm2": {"Ge": 3.63, "Ho": 3.63}, "method": "Learned potentials made this structure. NEP89 quenched the two films, and PET-MAD relaxed them, and then, with every mass set to 25 u, melted the middle of the stack at 5000 K, held it at 3200 K for 4.5 ps, cooled it to 1400 K in 9 ps and then to 100 K, and relaxed it. r²SCAN in our DFT code at 500 eV (PAW, Γ point, dipole correction) then relaxed it for up to 12 steps, towards 0.12 eV/Å. Atoms tagged 0 stayed where the potentials put them, and those tagged 2 moved as one body. The undoped stacks' and crystalline oxides' values were calculated beforehand in our DFT code, with the same PAW files. A threshold shift is the vacuum step of a blank, which is the same stack with a layer of HfO₂, less this stack's. The learned potential is poor for open 4f shells, so it melted Y in place of Ho, and only the DFT relaxation tells the two apart. There Ho is trivalent, with its 4f electrons held in the core, so their levels are left out of the gap.", "check_against_measurements": "This method missed its check: for six elements, differences between mean shifts were 0.32 V off, where 0.25 was allowed and predicting no change gives 0.44. That supports a large change's direction, and not its size. The other quantities are unchecked. No measured shift was compared for Ge. No measured shift was compared for Ho.", "limits": "There is no silicon channel, gate metal or fixed charge, and the layer was put at the interface by hand. The potentials have no explicit long-range electrostatics. PET-MAD's energies favour large dipoles more than r²SCAN's do, so it probably exaggerates differences between layers. The slab's free faces can set its gap. The melt's height is fixed by an assumed volume for each oxide, which the added thickness mostly repeats.", "note": "This is one small glass. Its step scatters from glass to glass by 0.6 to 1.2 V, depending on the layer, so only the mean of many is a prediction. A state's shares are as our DFT code divides it among the atoms, and another division would give other shares.", "caution": "Some of these results are doubtful; see the notes after them.", "zero_of_the_shifts": "The blank only adds HfO₂ to HfO₂, which should shift nothing, yet its vacuum step lies 0.26 ± 0.05 V from that of the stack with no layer, for an unknown cause. So the zero of these shifts is unsure by about that much, and those from the blank were mostly more negative than the measured ones. This layer's mean shift is negative from the blank and positive from the stack with no layer, so the calculation doesn't show which way it moves a threshold.", "threshold_shift_of_all_cells_V": {"mean": -0.225, "standard_error": 0.069, "cells": 126, "mean_from_the_stack_with_no_layer": 0.033}, "r2SCAN": {"vacuum_step_hafnia_less_silica_eV": -2.106, "slab_gap_eV": 4.029, "highest_filled_state_shares": {"O": 0.95, "Si": 0.02, "Hf": 0.0, "Ho": 0.01, "Ge": 0.01}, "lowest_empty_state_shares": {"O": 0.43, "Si": 0.0, "Hf": 0.53, "Ho": 0.02, "Ge": 0.02}, "threshold_shift_V": 0.211, "largest_force_left_eV_per_angstrom": 0.102, "dopants": {"Ge": {"effective_coordination_number": 4.36, "oxygen_bond_angstrom": 1.795, "share_of_its_oxygens_on_Si": 0.21, "share_of_its_oxygens_on_Hf": 0.36}, "Ho": {"effective_coordination_number": 4.81, "oxygen_bond_angstrom": 2.229, "share_of_its_oxygens_on_Si": 0.53, "share_of_its_oxygens_on_Hf": 0.32}}, "Si_O_Si_bridges": 42, "oxygens_on_one_Si": 12, "O_O_bonds": 0}, "structure_from_the_learned_potentials": {"cell_angstrom": [10.5, 10.5, 29.0], "elements": "O O O O Si Si O Si Si Si Si O O Si O O O O Si O O O Si O O O Si Si O Si Si Si Si O O O O Si O O O Si O Si O O O O Si O O O O O O Si Si O Si O O O O O Si O O O O Si O O Hf O O O O O O O O O O O O O O Hf O Hf O Hf O O Hf O O O O O Hf Hf O Hf O O O O O Hf O Hf Hf Hf O Hf O Hf O Hf O O O O O O Hf Hf Hf O Hf O O O Hf Hf Hf O O O O Hf Hf O Ho Ge O O Ho Ge O O O O O Ho O O Ho O Ge Ge O O O O", "tags": "1110011010111111010010010010010001010111011110111000001101001110101001011121111211222112221122121211212122222221122212121212111222121121211211121111111111111111111111", "positions_angstrom": [[1.753, 3.1, 10.395], [0.166, 6.008, 13.481], [3.546, 2.382, 12.27], [1.158, 9.436, 7.211], [10.282, 9.322, 8.017], [7.502, 4.5, 11.366], [5.217, 9.951, 10.219], [3.871, 9.848, 6.525], [1.994, 2.608, 11.945], [7.702, 5.45, 6.477], [3.976, 0.133, 9.429], [4.906, 7.38, 10.98], [1.303, 5.596, 11.052], [9.262, 6.41, 12.703], [7.233, 8.855, 11.362], [1.232, 3.691, 12.902], [6.388, 6.367, 6.277], [1.202, 9.028, 11.869], [8.786, 3.986, 8.87], [4.925, 8.612, 6.355], [10.266, 4.471, 9.224], [4.45, 1.598, 8.847], [5.206, 7.167, 7.038], [9.386, 10.203, 11.679], [5.641, 7.363, 8.603], [8.546, 9.056, 5.437], [5.604, 8.814, 11.321], [4.771, 2.083, 7.333], [7.656, 3.997, 5.742], [1.266, 4.535, 9.822], [1.164, 9.407, 5.599], [3.706, 4.853, 7.933], [9.131, 0.048, 5.84], [4.716, 5.04, 9.228], [3.899, 6.18, 6.998], [7.928, 3.489, 10.16], [9.299, 10.493, 7.47], [7.898, 10.08, 12.254], [8.085, 9.463, 13.814], [2.84, 5.697, 13.219], [9.624, 7.906, 7.557], [10.257, 8.942, 11.153], [5.283, 9.178, 12.872], [10.028, 1.313, 16.659], [7.016, 0.881, 12.356], [0.422, 7.996, 5.191], [2.851, 0.109, 10.586], [6.76, 5.743, 10.645], [5.492, 6.332, 9.857], [3.931, 3.467, 7.102], [6.352, 2.299, 7.201], [4.395, 0.877, 6.29], [0.125, 0.099, 5.134], [2.744, 9.601, 5.34], [10.499, 0.332, 17.878], [2.052, 10.375, 11.991], [9.46, 7.758, 5.921], [9.618, 7.536, 11.576], [7.792, 2.586, 6.548], [8.871, 6.288, 5.701], [6.588, 3.89, 12.58], [0.675, 4.466, 18.094], [8.909, 5.027, 11.93], [8.246, 1.367, 5.558], [8.827, 9.499, 15.267], [8.867, 2.793, 7.759], [1.178, 1.212, 12.171], [2.251, 5.004, 8.632], [7.91, 5.144, 8.082], [1.412, 5.299, 12.656], [3.472, 9.816, 8.113], [10.491, 9.222, 9.586], [2.059, 2.842, 18.1], [7.512, 9.286, 16.222], [1.443, 9.58, 23.864], [8.445, 7.651, 18.259], [8.015, 4.268, 15.132], [8.552, 4.535, 18.174], [3.167, 9.61, 20.202], [6.685, 6.082, 23.866], [4.365, 0.38, 15.264], [0.606, 7.954, 18.013], [1.757, 7.829, 22.047], [9.5, 9.585, 23.814], [9.497, 6.089, 23.821], [5.677, 6.09, 20.115], [8.425, 2.688, 20.138], [5.538, 0.832, 23.435], [4.287, 4.339, 21.854], [8.129, 6.085, 22.344], [5.581, 9.747, 19.478], [4.528, 7.862, 19.719], [4.287, 0.832, 21.849], [7.013, 4.334, 22.051], [7.111, 6.057, 18.701], [7.012, 0.833, 22.05], [3.161, 6.148, 20.213], [4.243, 6.092, 23.812], [0.698, 2.411, 16.428], [3.276, 2.874, 16.425], [5.541, 4.333, 23.438], [4.438, 0.95, 19.683], [7.011, 7.834, 22.053], [4.569, 4.346, 19.752], [1.76, 0.832, 22.046], [9.54, 0.833, 21.86], [9.499, 2.583, 23.815], [6.686, 9.584, 23.866], [1.758, 4.336, 22.041], [2.875, 9.581, 22.33], [4.244, 9.584, 23.804], [9.609, 0.784, 19.741], [1.863, 9.617, 18.554], [0.295, 0.831, 23.441], [9.539, 4.336, 21.861], [5.537, 7.833, 23.439], [1.97, 9.561, 16.385], [0.295, 4.332, 23.442], [2.015, 8.019, 14.536], [0.293, 7.83, 23.445], [0.42, 9.614, 20.009], [1.442, 6.078, 23.865], [8.364, 9.397, 20.168], [1.442, 2.585, 23.858], [3.101, 7.89, 18.303], [3.149, 2.708, 20.074], [7.21, 2.675, 18.403], [2.878, 6.083, 22.333], [8.127, 9.584, 22.343], [4.245, 2.584, 23.803], [9.877, 4.277, 19.747], [6.686, 2.583, 23.862], [6.006, 4.389, 18.188], [5.578, 1.542, 17.579], [8.13, 2.583, 22.341], [9.79, 7.844, 19.763], [2.876, 2.585, 22.328], [4.409, 8.185, 15.331], [0.392, 2.427, 19.54], [9.54, 7.83, 21.86], [8.415, 6.048, 20.26], [1.875, 6.175, 18.538], [7.216, 9.297, 18.303], [4.287, 7.832, 21.851], [9.784, 4.241, 16.24], [6.506, 4.236, 14.326], [3.196, 4.599, 18.248], [7.889, 0.707, 18.599], [6.389, 7.904, 14.391], [4.64, 1.898, 16.138], [9.845, 8.255, 15.501], [5.611, 2.687, 14.811], [5.916, 7.641, 18.145], [0.433, 6.124, 19.963], [1.504, 6.278, 16.378], [3.416, 6.19, 15.102], [5.713, 2.534, 19.928], [9.634, 0.386, 15.397], [5.021, 1.117, 13.095], [5.569, 5.672, 14.717], [0.99, 7.991, 16.027], [3.182, 9.41, 14.934], [2.996, 10.252, 13.322], [8.044, 6.776, 13.654], [2.884, 0.884, 18.306], [8.776, 2.323, 16.95]]}, "structure_after_r2SCAN": {"cell_angstrom": [10.5, 10.5, 29.0], "elements": "O O O O Si Si O Si Si Si Si O O Si O O O O Si O O O Si O O O Si Si O Si Si Si Si O O O O Si O O O Si O Si O O O O Si O O O O O O Si Si O Si O O O O O Si O O O O Si O O Hf O O O O O O O O O O O O O O Hf O Hf O Hf O O Hf O O O O O Hf Hf O Hf O O O O O Hf O Hf Hf Hf O Hf O Hf O Hf O O O O O O Hf Hf Hf O Hf O O O Hf Hf Hf O O O O Hf Hf O Ho Ge O O Ho Ge O O O O O Ho O O Ho O Ge Ge O O O O", "tags": "1110011010111111010010010010010001010111011110111000001101001110101001011121111211222112221122121211212122222221122212121212111222121121211211121111111111111111111111", "positions_angstrom": [[1.65, 3.21, 10.46], [0.16, 6.167, 13.513], [3.557, 2.645, 12.231], [1.158, 9.436, 7.211], [10.282, 9.322, 8.017], [7.555, 4.636, 11.328], [4.968, 10.014, 10.384], [3.871, 9.848, 6.525], [1.981, 2.801, 12.005], [7.702, 5.45, 6.477], [3.862, 0.188, 9.42], [4.922, 7.407, 10.996], [1.251, 5.728, 11.029], [9.265, 6.604, 12.714], [7.206, 9.023, 11.166], [1.25, 3.902, 12.959], [6.388, 6.367, 6.277], [1.168, 9.26, 11.916], [8.786, 3.986, 8.87], [4.925, 8.612, 6.355], [10.248, 4.549, 9.187], [4.45, 1.598, 8.847], [5.206, 7.167, 7.038], [9.366, 10.396, 11.445], [5.641, 7.363, 8.603], [8.546, 9.056, 5.437], [5.59, 8.856, 11.335], [4.771, 2.083, 7.333], [7.656, 3.997, 5.742], [1.227, 4.628, 9.819], [1.164, 9.407, 5.599], [3.706, 4.853, 7.933], [9.131, 0.048, 5.84], [4.707, 5.061, 9.244], [3.899, 6.18, 6.998], [7.982, 3.546, 10.206], [9.299, 10.493, 7.47], [7.869, 10.281, 12.004], [8.111, 9.784, 13.6], [2.842, 5.941, 13.151], [9.624, 7.906, 7.557], [10.277, 9.102, 11.123], [5.429, 9.223, 12.904], [10.157, 1.81, 16.359], [6.982, 1.082, 12.043], [0.422, 7.996, 5.191], [2.618, 0.362, 10.432], [6.824, 5.843, 10.561], [5.488, 6.362, 9.858], [3.931, 3.467, 7.102], [6.352, 2.299, 7.201], [4.395, 0.877, 6.29], [0.125, 0.099, 5.134], [2.744, 9.601, 5.34], [10.626, 0.827, 17.579], [2.049, 10.59, 11.932], [9.46, 7.758, 5.921], [9.632, 7.721, 11.605], [7.792, 2.586, 6.548], [8.871, 6.288, 5.701], [6.593, 4.087, 12.52], [0.8, 4.94, 17.853], [8.916, 5.219, 11.947], [8.246, 1.367, 5.558], [8.908, 9.985, 15.0], [8.867, 2.793, 7.759], [1.207, 1.403, 12.331], [2.251, 5.004, 8.632], [7.91, 5.144, 8.082], [1.416, 5.492, 12.638], [3.472, 9.816, 8.113], [10.58, 9.212, 9.563], [2.181, 3.35, 17.811], [7.626, 9.807, 16.01], [1.579, 10.111, 23.575], [8.558, 8.176, 17.989], [8.063, 4.585, 15.027], [8.691, 5.091, 17.87], [3.286, 10.132, 19.914], [6.821, 6.613, 23.578], [4.449, 0.712, 15.08], [0.71, 8.449, 17.752], [1.893, 8.361, 21.758], [9.636, 10.116, 23.526], [9.633, 6.62, 23.533], [5.797, 6.611, 19.83], [8.54, 3.235, 19.847], [5.674, 1.363, 23.147], [4.424, 4.87, 21.565], [8.266, 6.617, 22.056], [5.702, 10.247, 19.255], [4.642, 8.381, 19.428], [4.423, 1.364, 21.56], [7.149, 4.865, 21.762], [7.234, 6.576, 18.426], [7.148, 1.365, 21.762], [3.286, 6.643, 19.932], [4.379, 6.623, 23.523], [0.819, 2.918, 16.125], [3.41, 3.325, 16.163], [5.678, 4.865, 23.15], [4.574, 1.467, 19.388], [7.148, 8.365, 21.765], [4.693, 4.865, 19.454], [1.897, 1.363, 21.758], [9.676, 1.365, 21.572], [9.635, 3.115, 23.527], [6.822, 10.115, 23.578], [1.894, 4.867, 21.753], [3.011, 10.113, 22.042], [4.38, 10.116, 23.515], [9.75, 1.311, 19.448], [1.979, 10.128, 18.264], [0.431, 1.363, 23.153], [9.675, 4.867, 21.573], [5.673, 8.364, 23.151], [2.061, 10.0, 16.107], [0.432, 4.864, 23.154], [2.149, 8.346, 14.349], [0.429, 8.362, 23.156], [0.542, 10.136, 19.726], [1.578, 6.61, 23.576], [8.492, 9.913, 19.893], [1.578, 3.117, 23.569], [3.197, 8.389, 18.042], [3.275, 3.235, 19.766], [7.34, 3.188, 18.115], [3.014, 6.615, 22.045], [8.264, 10.115, 22.054], [4.381, 3.116, 23.514], [9.986, 4.796, 19.456], [6.822, 3.114, 23.574], [6.137, 4.896, 17.922], [5.66, 1.968, 17.385], [8.266, 3.114, 22.053], [9.912, 8.364, 19.479], [3.013, 3.116, 22.04], [4.482, 8.48, 15.305], [0.513, 2.926, 19.278], [9.676, 8.362, 21.572], [8.535, 6.567, 19.978], [1.977, 6.67, 18.285], [7.329, 9.831, 18.075], [4.423, 8.363, 21.562], [9.929, 4.754, 15.943], [6.552, 4.542, 14.233], [3.327, 5.128, 17.921], [7.996, 1.228, 18.362], [6.502, 8.206, 14.469], [4.706, 2.242, 15.932], [9.947, 8.762, 15.242], [5.733, 2.946, 14.646], [6.035, 8.164, 17.864], [0.547, 6.638, 19.704], [1.512, 6.694, 16.164], [3.481, 6.508, 14.984], [5.836, 3.058, 19.66], [9.682, 0.897, 15.108], [5.089, 1.405, 12.922], [5.619, 5.972, 14.649], [1.07, 8.425, 15.787], [3.331, 9.711, 14.749], [3.213, 10.445, 13.077], [8.097, 7.027, 13.696], [2.999, 1.386, 18.017], [8.951, 2.827, 16.762]]}, "notes_on_the_results": {"known_limit": "Where our DFT code holds a lanthanide's 4f shell in the core, it uses pslibrary's PAW files with an added f projector. That projector was set by agreement with VASP, so a repeat in VASP isn't wholly independent. "}, "run_times": ["melt and quench of 2 cells with the learned potential PET-MAD, 64 runs (166 atoms): 2,345 to 5,804 s each on 4 vCPUs (AMD EPYC, Intel Xeon).", "r²SCAN relaxation in our DFT code, 127 runs (166 atoms): 104 to 1,293 s each on 16 vCPUs (AMD EPYC, Intel Xeon).", "HSE06 single point in our DFT code, 4 runs (166 atoms): 643 to 992 s each on 16 vCPUs (AMD EPYC)."]}